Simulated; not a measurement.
{"formula": "RaCrN2", "space_group": "Cmce", "property": "band gap", "method": {"name": "HSE06, without phonons or spin–orbit coupling", "program": "dft", "known_error": "In our tests on 44 magnetic insulators of 3d metals, HSE06 missed the measured gap, mostly an edge of absorption, by 0.7 eV on average, and was usually too wide."}, "notes": ["Whether the gap is direct is judged in the zone of the magnetic cell, which is twice as large as the crystal's primitive cell and folds its bands.", "HSE06 can open a false gap in a magnetic chalcogenide, pnictide or intermetallic compound of V, Cr, Fe, Co or Ni that is really a metal, or make a real gap far too wide: in one of our tests three times the measured one.", "HSE06 with spin–orbit coupling isn't set up here for magnets.", "Spin–orbit coupling, which is left out, may change this gap.", "The remaining notes are on the crystal's structure and ground state.", "Nearly all the compounds of Ra from which the hull is built are copies of like elements' compounds, so a missing competing phase is likelier than usual.", "r²SCAN can give a metal moments that are too large, or that the real one lacks, and can choose the wrong order."], "caution": "The crystal's structure or ground state is in some doubt; see the notes after the results.", "structure": {"cell": {"a": 5.883, "b": 11.713, "c": 7.974}, "sites": [["Ra", "8f", 0, 0.1601, 0.0666], ["Cr", "8f", 0, 0.0494, 0.6373], ["N", "8e", 0.25, 0.4093, 0.25], ["N", "8f", 0, 0.1058, 0.4188]], "relaxed_in": "r²SCAN", "starting_structure": "a guess, made by putting other elements into another crystal's structure, with its cell estimated from like compounds, by learned potentials and a fit to DFT's volumes"}, "values": {"band_gap_eV": 0.57, "gap_type": "indirect, but nearly direct", "least_direct_gap_eV": 0.59, "band_gap_with_spin_orbit_eV": null}, "ground_state": {"method": "r²SCAN", "program": "dft", "energy_above_hull_meV_per_atom": 12, "band_gap_eV": 0.0, "band_gap_with_spin_orbit_eV": 0.0, "magnetic_order": "antiferromagnetic"}, "notes_on_the_results": {"notes": ["The structure was relaxed as a metal's, since r²SCAN leaves it no gap.", "The remaining notes are on the crystal's structure and ground state.", "The ground state's bands, in r²SCAN, touch or overlap only slightly, and that functional can close a real gap."]}, "run_times": {"this_property": ["HSE06 single point with band energies, 3 runs (32 atoms, 8 k-points, spin-polarised): from 2.0 min to 2.4 min (both of those: bands at 3 k-points) on 32 vCPUs (Intel Xeon), summing to 6.5 min.", "PBEsol+U single point, 4 runs (32 atoms, 4 k-points, spin-polarised): 31 to 49 s each on 4 vCPUs (Intel Xeon), summing to 2.7 min.", "PBEsol+U search for the lowest filling of the orbitals (32 atoms, 4 k-points, spin-polarised, light settings): 76 s on 4 vCPUs (Intel Xeon).", "Together these used 3.7 vCPU-hours."]}}